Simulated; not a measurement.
{"formula": "Ho5Os4Ge10", "space_group": "P4/mbm", "property": "orbital make-up of the electronic states", "method": {"name": "r²SCAN, with Löwdin's projections of the states", "program": "our DFT code", "known_error": "In our tests on 61 crystals, our DFT code and VASP agreed within 0.05 eV on a centre and 1 point on a share nine times in ten, but another choice of orbitals often changes a share by 10 to 60% of itself, and typically moves a centre by 0.1 eV, or by 0.3 for an early metal's d and 0.7 for a metal's p."}, "notes": ["Our DFT code projects the states on free atoms' orbitals, made orthogonal by Löwdin's method, and our own script averages over energy, so counts and shares are approximate.", "A shell's centre is the mean energy of the middle 80% of its filled states, over all its element's atoms, and its marks are the means around their 10% and 90% points. Its count includes its share of the bonds, so a formally empty shell has one too.", "Energies are from the Fermi level, and states are counted down to −12 eV, or −17 for Ho 5d, Ge 4s and Ge 4p. A shell may have gaps between its marks, so its centre is a mean and needn't be a level. Weight in a distant band can pull a mark far out, and the centre too.", "Densities of states are of both spins, and are converged to about 5%, except beside narrow peaks and in dips. Those at the Fermi level are averaged over about 0.1 eV, so beside a steep edge they take in its tail.", "The rest of the states lies in shells that aren't named, such as most elements' outer s, or in no orbital, as between the atoms. Most metals' empty p shells aren't projected on, so their neighbours' counts and shares take in part of that weight.", "The d shell of Ho is wide enough to take in part of the neighbours' states, so its weight in the filled states and at the Fermi level can be too high.", "These states are calculated without spin–orbit coupling, which would split Os 5d.", "The remaining notes are on the crystal's structure and ground state.", "Ho is calculated as trivalent, with its 4f electrons held in the core, so their moment and levels are left out. Its PAW file is pslibrary's, regenerated with an added f projector that was set by agreement with VASP.", "The ground state's values with spin–orbit coupling are our DFT code's without it, plus the changes that VASP finds in r²SCAN, since our DFT code can't add it with our PAW files that hold 4f electrons in the core."], "values": {"filled_shells": {"Ho 5d": {"electrons_per_atom": 2.1, "centre_eV": -2.86, "lower_mark_eV": -8.7, "upper_mark_eV": -0.5}, "Os 5d": {"electrons_per_atom": 7.2, "centre_eV": -2.62, "lower_mark_eV": -5.2, "upper_mark_eV": -0.7}, "Ge 4s": {"electrons_per_atom": 1.4, "centre_eV": -8.93, "lower_mark_eV": -11.0, "upper_mark_eV": -4.3}, "Ge 4p": {"electrons_per_atom": 2.8, "centre_eV": -3.33, "lower_mark_eV": -7.0, "upper_mark_eV": -0.8}}, "states_at_the_fermi_level_per_eV_per_atom": 0.51, "mean_states_per_eV_per_atom_in_ranges_from_the_fermi_level": {"−1.5 to 0 eV": 0.6, "−0.3 to 0 eV": 0.51, "0 to 0.3 eV": 0.47, "0 to 1.5 eV": 0.32}, "shares_at_the_fermi_level_percent": {"Os 5d": 38, "Ge 4p": 32, "Ho 5d": 21, "Ge 4s": 4, "the rest": 5}, "states_at_the_fermi_level_per_eV_per_atom_of_its_element": {"Ho 5d": 0.41, "Os 5d": 0.92, "Ge 4s": 0.039, "Ge 4p": 0.31}}, "structure": {"cell": {"a": 12.995, "c": 4.284}, "sites": [["Ho", "2a", 0, 0, 0], ["Ho", "4h", 0.1176, 0.6176, 0.5], ["Ho", "4h", 0.3274, 0.8274, 0.5], ["Os", "8i", 0.0187, 0.2468, 0], ["Ge", "4g", 0.4322, 0.9322, 0], ["Ge", "8i", 0.1644, 0.8005, 0], ["Ge", "8j", 0.0079, 0.1582, 0.5]], "relaxed_in": "r²SCAN", "starting_structure": "a calculated one from the Materials Project"}, "ground_state": {"method": "r²SCAN", "program": "our DFT code", "energy_above_hull_meV_per_atom": 0, "magnetic_order_without_4f_moments": "none"}, "notes_on_the_results": {"notes": ["Within 1.5 eV of the Fermi level the density of states, per eV and atom and averaged over about 0.1 eV, is highest (0.79) at −1.20 eV. Within 1.5 eV of the Fermi level it is lowest (0.16) at +1.35 eV."]}, "run_times": {"this_property": ["Our DFT code, r²SCAN single point with density of states (38 atoms, 72 k-points, 375-point k-mesh for the density of states): 2.8 min on 16 vCPUs (Intel Xeon)."]}}